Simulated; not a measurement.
{"formula": "CaIn2P2", "space_group": "P6_3/mmc", "property": "lattice thermal conductivity", "of": {"temperature_K": 300}, "method": {"name": "the phonons' Boltzmann equation with three-phonon, four-phonon and isotope scattering, and wave-like tunnelling between branches, on forces from r²SCAN", "program": "The DFT code, phono3py 4.13 and FourPhonon 1.3, with our own scripts for the force constants", "known_error": "In our test of r²SCAN near 300 K on 44 crystals that are bonded in three dimensions, it lay typically 13% above single crystals' measured values and 50% above polycrystals', and one in ten was off by a factor of 2."}, "notes": ["The conductivity is a mean over directions, for the perfect lattice as it is at 0 K, whether or not that survives to this temperature.", "The force constants were fitted to the forces in 68 randomly displaced supercells, with Born charges found by perturbation theory with r²SCAN.", "The strongest bonds set the cubic forces' share, which says little of a loosely held atom.", "The carriers' medians are weighted by the heat that each mode carries, and that of the free path needn't be the product of the other two. These medians follow whichever modes still carry the heat, so more scattering can raise them.", "Branches are counted from the lowest at each wavevector.", "The phonons' mesh has 867 wavevectors, and a listed mode's share of the heat is that of all its equivalent wavevectors together. The modes nearest Γ also stand for the longer waves that the mesh misses, so their shares, and those of the lowest frequencies, depend on the mesh.", "Tunnelling between branches is in the conductivity, and is left out of the shares of the heat and of the medians.", "The grains' walls are taken to scatter every phonon. The values by axis within one grain have the bulk crystal's tunnelling.", "Wavevectors q are in the reciprocal axes of the conventional cell."], "caution": "Some of these results are doubtful; see the notes after them.", "structure": {"cell": {"a": 4.048, "c": 17.479}, "sites": [["Ca", "2a", 0, 0, 0], ["In", "4f", "1/3", "2/3", 0.1701], ["P", "4f", "1/3", "2/3", 0.6027]], "relaxed_in": "r²SCAN", "starting_structure": "a measured one from the Crystallography Open Database"}, "values": {"conductivity_W_per_m_K": 6.0, "conductivity_by_axis_W_per_m_K": {"a": 6.3, "b": 6.3, "c": 5.4}, "isotopically_pure_conductivity_W_per_m_K": 6.1, "conductivity_in_100_nm_grains_W_per_m_K": 3.3, "conductivity_by_axis_within_one_100_nm_grain_W_per_m_K": {"a": 3.6, "b": 3.6, "c": 2.5}, "frequency_below_which_heat_is_carried_in_100_nm_grains_cm-1": {"50%": 67, "90%": 178}, "percent_of_heat_by_the_lowest_three_branches_in_100_nm_grains": 39, "lattice_thermal_diffusivity_mm2_per_s": 3.9, "isochoric_heat_capacity_MJ_per_m3_K": 1.55, "heat_carriers": {"median_free_path_nm": 76, "median_speed_km_per_s": 2.6, "median_lifetime_ps": 27, "percent_of_heat_capacity_that_carries_half_the_heat": 0.64}, "frequency_below_which_heat_is_carried_cm-1": {"50%": 45, "90%": 114}, "percent_of_heat_by_frequency_cm-1": {"0 to 20": 12, "20 to 40": 30, "40 to 60": 23, "60 to 80": 14, "80 to 100": 8, "100 to 120": 3, "120 to 140": 1, "140 to 160": 2, "160 to 180": 1, "180 to 200": 2, "over 200": 4}, "percent_of_heat_by_branch": {"1": 18, "2": 21, "3": 19, "4": 7, "5": 11, "6": 1, "7 to 30": 23}, "modes_that_carry_the_most_heat": [{"branch": 3, "at": "q = (1/17, 0, 0)", "equivalent_wavevectors": 6, "frequency_cm-1": 28, "speed_km_per_s": 4.9, "lifetime_ps": 84, "percent_of_heat": 6.6}, {"branch": 2, "at": "q = (1/17, 0, 1/3)", "equivalent_wavevectors": 12, "frequency_cm-1": 26, "speed_km_per_s": 2.9, "lifetime_ps": 110, "percent_of_heat": 5.8}, {"branch": 2, "at": "q = (1/17, 0, 0)", "equivalent_wavevectors": 6, "frequency_cm-1": 17, "speed_km_per_s": 3.0, "lifetime_ps": 200, "percent_of_heat": 5.6}, {"branch": 5, "at": "q = (1/17, 0, 1/3)", "equivalent_wavevectors": 12, "frequency_cm-1": 41, "speed_km_per_s": 4.5, "lifetime_ps": 38, "percent_of_heat": 5.0}, {"branch": 3, "at": "q = (0, 0, 1/3)", "equivalent_wavevectors": 2, "frequency_cm-1": 32, "speed_km_per_s": 5.0, "lifetime_ps": 130, "percent_of_heat": 4.7}, {"branch": 1, "at": "q = (1/17, 0, 0)", "equivalent_wavevectors": 6, "frequency_cm-1": 15, "speed_km_per_s": 2.7, "lifetime_ps": 140, "percent_of_heat": 3.2}, {"branch": 1, "at": "q = (1/17, 0, 1/3)", "equivalent_wavevectors": 12, "frequency_cm-1": 24, "speed_km_per_s": 2.8, "lifetime_ps": 60, "percent_of_heat": 3.0}, {"branch": 1, "at": "q = (1/17, 1/17, 1/3)", "equivalent_wavevectors": 12, "frequency_cm-1": 32, "speed_km_per_s": 2.4, "lifetime_ps": 82, "percent_of_heat": 2.5}], "heat_capacity_weighted_anharmonic_linewidth_percent_of_frequency": 1.5, "cubic_forces_at_classical_thermal_displacements_percent_of_harmonic": 19, "four_phonon_percent_of_heat_carrying_phonons_scattering": 5, "tunnelling_percent_of_conductivity": 2}, "ground_state": {"method": "r²SCAN", "program": "dft", "energy_above_hull_meV_per_atom": 0, "magnetic_order": "none"}, "notes_on_the_results": {"notes": ["The conductivity would be 5% higher without four-phonon scattering, and 1% lower in the relaxation-time approximation.", "Our own correction for the longest sound waves, which phono3py's mesh samples poorly, gives 15% of the conductivity.", "Tunnelling isn't calculated again for the mean values without four-phonon scattering, with one isotope of each element and in grains, but is held at 0.11 W/(m K).", "By the fitted force constants, the lowest optical mode at Γ is 40 cm⁻¹, moving the atoms mostly perpendicular to c, with 71% of its kinetic energy on In, 16% on P and 13% on Ca; and the lowest mode of the waves that double the cell, at A, is 25 cm⁻¹, moving the atoms mostly perpendicular to c, with 71% of its kinetic energy on In, 18% on P and 12% on Ca. Under 40 cm⁻¹ the fit can be off by tens of cm⁻¹, and can hide a weak instability.", "A separate calculation of its harmonic spectrum, by frozen waves, found no imaginary mode at its own wavevectors.", "The remaining notes are on the crystal's structure and ground state.", "At its size, the gap in r²SCAN is typically 20 to 40% too narrow, by our tests, and can be under half the real one."]}, "run_times": {"this_property": ["Drawing of randomly displaced supercells: 1 s on 4 vCPUs (AMD EPYC).", "r²SCAN single point, 46 runs: from 16 s (30 atoms, 8 k-points) to 32 s (40 atoms, 6 k-points) on 4 vCPUs (AMD EPYC), summing to 17 min.", "r²SCAN single point, 26 runs: from 8 s (40 atoms, 8 k-points) to 33 s (50 atoms, 24 k-points) on 16 vCPUs (AMD EPYC), summing to 6.0 min.", "r²SCAN DFPT permittivity and Born charges with their ground state (10 atoms, 128 k-points, further k-points of its own for the field's response): 34 s on 16 vCPUs (AMD EPYC).", "phono3py and FourPhonon, phonon Boltzmann transport with three-phonon scattering and randomly sampled four-phonon processes, after a fit of force constants to given forces (10 atoms, 867 three-phonon q-points): 2.5 min on 16 vCPUs (AMD EPYC).", "Together these used 3.5 vCPU-hours."]}}